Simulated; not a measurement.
{"formula": "AgCuZnSnTe4", "space_group": "I-4", "property": "point defect", "of": {"defect": "F on Te's site"}, "method": {"name": "HSE06 supercell at one k-point, with the atoms held where r²SCAN+rVV10 left them after a search in PBEsol, and corrected for its size", "program": "VASP 6.6.1, with our DFT code for the band gap and the permittivities, our DFT code for the step to the valence-band top, and pydefect 0.10.1 for the correction", "known_error": "Twenty donors' levels were 0.13 eV from measured ones on average, but the eight deeper than 0.1 eV were 0.3 off and the worst 1.2; those tests had no host whose gap r²SCAN closes. Any check of this hybrid's levels against measurement, here or in the notes, used r²SCAN's step from the supercell's highest filled level to the valence-band top. None was repeated with the hybrid's own step, which is used here. That step is calculated in our DFT code, and is taken to be the same in VASP."}, "notes": ["Only the nearest neighbours are listed, so longer bonds may be left out.", "The remaining notes are on the crystal's structure and ground state.", "r²SCAN+rVV10 puts Cu's and Ag's filled d levels too high, so such a compound's gap is typically 0.6 to 1.1 eV too narrow, and can close."], "structure": {"cell": {"a": 6.198, "c": 12.423}, "sites": [["Ag", "2a", 0, 0, 0], ["Cu", "2b", 0, 0, 0.5], ["Zn", "2c", 0, 0.5, 0.25], ["Sn", "2d", 0, 0.5, 0.75], ["Te", "8g", 0.2263, 0.2468, 0.3807]], "relaxed_in": "r²SCAN+rVV10", "starting_structure": "a calculated one from the Open Quantum Materials Database"}, "values": {"host_band_gap_eV": 0.44, "stable_charges": [1, -1], "transition_levels": [{"charges": "+1/-1", "above_valence_band_eV": 0.27, "below_conduction_band_eV": 0.17}]}, "ground_state": {"method": "r²SCAN+rVV10", "program": "our DFT code", "energy_above_hull_meV_per_atom": 26, "magnetic_order": "none"}, "notes_on_the_results": {"notes": ["Charges from +1 to −1 were calculated, in a supercell of 48 atoms whose images lie 11.6 Å apart. There, at one mean-value k-point, away from Γ, VASP relaxed twelve defect structures with PBEsol, and then, with r²SCAN+rVV10, the best at each charge that the defect held. A relaxation stops, often at its first step in the second functional, once it is predicted to gain under 4 meV more in the first or 8 meV in the second, and that gain is counted. One that runs out of steps may have up to 50 meV left. The size correction (after Kumagai and Oba) uses a static permittivity of 10.8 to 11.4 by axis, from our DFT code's perturbation theory with r²SCAN. That functional gives this crystal next to no gap, so the permittivity is a rough one, from a coarse k-mesh that avoids the points of high symmetry, and with the response to a field in HSE06.", "VASP then ran HSE06 on three of the defect's structures and on the perfect cell, with the atoms held. Those are the states that were stable in r²SCAN or might become so, and the hybrid hasn't tested any other charge. The valence-band top is the perfect cell's highest level, moved by HSE06's own step from its k-point to the true top, and the gap of 0.4 eV is HSE06's by our DFT code. Spin–orbit coupling is left out, and may narrow that gap by up to a few tenths of an eV. The step from the perfect cell's highest filled level to the valence-band top is 0.40 eV, by two HSE06 runs in our DFT code on r²SCAN+rVV10's structures: the perfect supercell at its one k-point, and the crystal's own cell on a k-mesh. Having only one k-point shifts that level, usually downwards through the exact exchange, and counting the step from it cancels that error.", "As the Fermi level rises through the gap, the defect's charge goes from +1 to −1. (+1/−1) lies 0.27 eV above the valence-band top and 0.17 eV below the conduction-band bottom. It takes more than one electron at once (negative U), and there the charge 0 lies 0.15 eV higher.", "Counting from the valence-band top, the study from r²SCAN+rVV10's energies, in the same gap, has (+1/−1) at 0.14 eV.", "At a charge of +1, it has 1 Sn at 1.96 Å, where Te had 1 Cu at 2.55 Å, 1 Zn at 2.66 Å, 1 Ag at 2.75 Å and 1 Sn at 2.80 Å (of which 1 Ag is now 3.52 Å away, 1 Cu is now 3.58 Å away and 1 Zn is now 3.75 Å away), and lies 1.0 Å off the site. At a charge of −1, it has 1 Zn at 1.92 Å, 1 Sn at 2.56 Å and 1 Ag at 2.63 Å, where Te had 1 Cu at 2.55 Å, 1 Zn at 2.66 Å, 1 Ag at 2.75 Å and 1 Sn at 2.80 Å (of which 1 Cu is now 3.83 Å away), and lies 0.9 Å off the site, and one Sn atom has moved 0.8 Å towards the defect's site."]}, "run_times": {"this_property": ["Our DFT code, r²SCAN single point, 2 runs (8 atoms): 9 s (36 k-points) and 49 s (432 k-points) on 4 vCPUs (Intel Xeon).", "Our DFT code, r²SCAN single point with band energies, 3 runs (8 atoms): from 30 s (75 k-points, bands at 4 k-points) to 54 s (200 k-points, bands at 143 k-points) on 4 vCPUs, summing to 1.9 min.", "Our DFT code, r²SCAN single point with band energies (8 atoms, 200 k-points, bands at 476 k-points): 4 s on one H100 GPU.", "Our DFT code, HSE06 single point with band energies, 2 runs (8 atoms, 75 k-points): 65 s (bands at 3 k-points) and 1.9 min (bands at 2 k-points) on 16 vCPUs (AMD EPYC).", "Our DFT code, HSE06 single point (8 atoms, 75 k-points): 60 s on 16 vCPUs (Intel Xeon 6975P-C).", "Our DFT code, r²SCAN DFPT permittivity and Born charges with their ground state, stopped by an error (8 atoms, 32 k-points): 14 s on 16 vCPUs (AMD EPYC).", "Our DFT code, HSE06 DFPT permittivity and Born charges with their ground state (8 atoms, 32 k-points): 26 min on 16 vCPUs (Intel Xeon 6975P-C).", "Our DFT code, r²SCAN DFPT Γ-point phonons with their ground state (8 atoms, 32 k-points): 63 min on 4 vCPUs (Intel Xeon 6975P-C).", "pydefect, finite-size charge corrections, 12 runs: 2 to 3 s each on 4 vCPUs, summing to 33 s.", "Our DFT code, HSE06 single point of the perfect supercell for the step to the valence-band top (48 atoms, 1 k-point): 37 s on 16 vCPUs (Intel Xeon).", "Our DFT code, HSE06 single point with band edges for the step to the valence-band top (8 atoms, 100 k-points): 57 s on 16 vCPUs (Intel Xeon).", "Its runs, timed or not, include those on the perfect crystal, and the semilocal search for the defect's structures."]}}